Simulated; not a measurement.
{"what": "Modifying a surface, as before an etch: added O, on bare β-Mo₂N(001)", "coverage": "1 O atom in the cell, which is 0.7 per nm², or 1/8 for each (1×1) cell of the unreconstructed face", "series": "The coverage changes, through 1, 4, 8, 12, 16, 24 and 32 in the cell.", "method": "Plane-wave PAW DFT in our DFT code, with a smooth cutoff centred on 570 eV, a Γ-centred 3×3 mesh, a dipole correction, and Gaussian smearing of 0.2 eV, extrapolated to zero. Slabs and gases were relaxed in r²SCAN+rVV10. RPBE and rev-vdW-DF2 are single points on the r²SCAN+rVV10 structures and lattice, and of those only rev-vdW-DF2 has dispersion. The cell keeps the untreated lattice, so a modified layer can be strained. Energies have no zero-point, thermal or spin–orbit terms, and none is a barrier. Each slab's energy had a search for lower electronic states, spin-polarised ones included. Each gas is the lowest of a few shapes, in each functional's own lowest spin, which needn't be the measured ground state.", "starting_surface": "Mo₆₄N₃₂, over 144.3 Å². The slab was cut from the bulk crystal, with 4 atomic layers. The lowest 2 are held at the bulk's places. The best arrangements from annealing with the learned potential PET-MAD-S were at most 0.01 eV lower in DFT. In r²SCAN+rVV10 this slab is slightly lower with weak magnetic moments, which may be an artefact of the functional.", "search": "Basin hopping with short anneals, on the learned potentials PET-MAD-XS and PET-MAD-S (1.6), which have no spin, tried 4,537 structures, with the added atoms on the surface, in its bonds and beneath it. The surface's own atoms could move, but none was added or lost. A structure didn't count if a molecule had come off, if two like added atoms had bonded, if one lay among the held atoms, or if it stood over 6 Å above the starting top. DFT calculated 8 of them and relaxed 5, with PET-MAD-S choosing the optimiser's steps. 1 other went uncalculated, for want of time. The lowest in this cell needn't be the real surface's form, nor one that it can reach.", "known_errors": "This surface's values haven't been checked against measurements. On elemental metals, r²SCAN+rVV10 overbound 14 measured adatoms by a mean 12% of their bonds (0.41 eV), and RPBE erred by 5%. Against nine measured enthalpies of reactions among main-group gases, the bare electronic energies were off by a mean 2% (0.16 eV) in r²SCAN+rVV10, 8% in RPBE, 5% in rev-vdW-DF2 and 2% in HSE06. Against four of tungsten's fluorides, which also lack spin–orbit coupling, r²SCAN+rVV10 overbound by a mean 7% (0.9 eV). Removal energies haven't been checked against measurements, and aren't etch rates. They can jump by several eV between coverages, with how well the hole heals. Of about 1,600 whose remaining atoms another calculation also reached, a fifth were over 10% lower with the rest in its lowest known form. RPBE's removal energies can be far below the others'. In one test each on Si, TiN and HfO₂, relaxing the slabs in RPBE at its own volume raised them by 1, 5 and 19% (up to 0.65 eV), which closed under a fifth of that difference. A second search, twice as hard and from another seed, ended over 0.05 eV a cell above or below the first in 3 of 78 plain overlayers, and in 33 of 76 rebuilt layers. Those 33 differed by a median 3% of the mean reaction energy (0.04 eV), and four by over 10%. On the same structures and one k-point, VASP differed from our DFT code by a mean 0.7% in both 173 reaction energies (0.01 eV) and 100 removal energies (0.03 eV).", "doubts": ["Some of these results are doubtful; see the notes after them."], "lowest_structure_in_r²SCAN+rVV10": "The added atoms lie on the surface, and break none of its back bonds.", "reaction_energies_eV (negative is downhill)": [{"reaction": "1/2 O₂(g) → O(surface)", "mean_from_the_starting_surface": {"r²SCAN+rVV10": -3.31, "RPBE": -2.7, "rev-vdW-DF2": -3.21}, "methods_on_its_sign": "they agree"}, {"reaction": "O(g) → O(surface)", "mean_from_the_starting_surface": {"r²SCAN+rVV10": -6.14, "RPBE": -5.6, "rev-vdW-DF2": -6.29}, "methods_on_its_sign": "they agree"}, {"reaction": "H₂O(g) → O(surface) + H₂(g)", "mean_from_the_starting_surface": {"r²SCAN+rVV10": -0.82, "RPBE": -0.34, "rev-vdW-DF2": -0.79}, "methods_on_its_sign": "they agree, but in r²SCAN+rVV10 the starting surface's own lower form could account for its being downhill"}], "taking_off_an_atom": {"about": "The energy to take one atom of the surface into the gas, alone or with ligands from within 5 Å. PET-MAD-S ranked up to 12 unlike atoms that have enough within that reach, mostly with only their own and the nearest others, and DFT relaxed what the easiest of those left behind. That had no further search, so each value is an upper bound on its reaction's energy in this cell. A lone atom was taken from a modified site. Bonds and moves are net changes, since a like atom can drop into the hole. Only these products were tried.", "from_this_surface": [{"leaves_as": "Mo(g)", "its_unpaired_electrons_in_r²SCAN+rVV10": 6, "energy_eV": {"r²SCAN+rVV10": 6.3, "RPBE": 6.02, "rev-vdW-DF2": 7.24}, "methods_on_the_sign": "they agree", "bonds_cut": {"Mo–N": 3, "Mo–O": 1}, "net_bonds_gained_by_the_rest": {"Mo–O": 2}, "atoms_tried": 2, "largest_move_of_the_rest_Å": 0.93, "doubts": ["Some of these results are doubtful; see the notes after them."], "notes_on_the_results": {"doubts": ["It's magnetic in r²SCAN+rVV10 (8.0 μB over all atoms) but hardly or not at all in RPBE, so that may be r²SCAN's known excess of magnetism.", "In r²SCAN+rVV10 the program warned of: unconfirmed state.", "In RPBE the program warned of: unconfirmed state.", "In rev-vdW-DF2 the program warned of: unconfirmed state."]}}, {"leaves_as": "NO(g)", "its_unpaired_electrons_in_r²SCAN+rVV10": 1, "energy_eV": {"r²SCAN+rVV10": 7.56, "RPBE": 6.36, "rev-vdW-DF2": 7.44}, "methods_on_the_sign": "they agree", "bonds_cut": {"Mo–N": 5, "Mo–O": 3}, "its_ligands": "It had none of its 1 ligand, and took 1 from other atoms.", "atoms_tried": 2, "largest_move_of_the_rest_Å": 0.3, "doubts": ["Some of these results are doubtful; see the notes after them."], "notes_on_the_results": {"doubts": ["It's magnetic in r²SCAN+rVV10 (7.3 μB over all atoms) but hardly or not at all in RPBE, so that may be r²SCAN's known excess of magnetism."]}}], "from_the_starting_surface": [{"leaves_as": "Mo(g)", "its_unpaired_electrons_in_r²SCAN+rVV10": 6, "energy_eV": {"r²SCAN+rVV10": 6.78, "RPBE": 6.46, "rev-vdW-DF2": 7.76}, "methods_on_the_sign": "they agree", "bonds_cut": {"Mo–N": 3}, "atoms_tried": 3, "largest_move_of_the_rest_Å": 0.22, "doubts": ["Some of these results are doubtful; see the notes after them."], "notes_on_the_results": {"doubts": ["It's magnetic in r²SCAN+rVV10 (8.7 μB over all atoms) but hardly or not at all in RPBE, so that may be r²SCAN's known excess of magnetism.", "In r²SCAN+rVV10 the program warned of: unconfirmed state.", "In RPBE the program warned of: unconfirmed state.", "In rev-vdW-DF2 the program warned of: unconfirmed state."]}}]}, "the_modified_layer": {"about": "All in r²SCAN+rVV10, as means over each group. For the surface's own atoms, two numbers are the values before and after the modification. Bonds are judged by distance. A back bond joins two of the starting surface's atoms, other than H and terminal groups, and counts as broken once it's 25% longer or another atom has gone into it. ICOHP (more negative for a stronger covalent bond, and not a bond energy) and the bond order ICOBI come from our DFT code's own, still provisional projection, and compare only between bonds of the same elements. Bader's charges are left out where their basins are in doubt. Löwdin's depend on the projection, and show only trends.", "added_atoms": [{"atoms": "1 O, bonded to 3 Mo", "height_over_those_Å": 1.13, "Bader_charge_e": -1.11, "Löwdin_charge_e": -0.71, "O–Mo": {"length_Å": 2.145, "range_Å": [1.99, 2.22], "ICOHP_eV": -3.3, "ICOBI": 0.49}}], "lowest_and_highest_added_atom_over_the_starting_top_Å": [0.83, 0.83], "mean_distance_to_the_nearest_like_added_atom_Å": {"O": 12.01}, "the_surface's_atoms": [{"atoms": "3 Mo, bonded to 1 O of the added atoms", "rise_Å": 0.03, "Bader_charge_e": [0.83, 1.08], "change_of_Löwdin_charge_e": 0.16, "back_bonds_an_atom": {"before": 3.3, "kept": 3.3}, "kept_back_bonds": {"to": "Mo, N", "length_Å": [2.227, 2.293], "ICOHP_eV": [-3.56, -3.09], "ICOBI": [0.597, 0.493]}}], "broken_back_bonds_in_the_cell": 0, "the_cell's_net_and_summed_absolute_moments_μB": {"before": [2.09, 7.2], "after": [2.26, 7.5], "note": "6.8 of that last sum lies on the held atoms at the slab's back, and not in the modified layer."}}, "levels_eV": {"work_function_before_and_after": {"r²SCAN+rVV10": [3.79, 3.86], "RPBE": [3.61, 3.68], "rev-vdW-DF2": [4.12, 4.19]}, "its_change": {"r²SCAN+rVV10": 0.07, "RPBE": 0.07, "rev-vdW-DF2": 0.07}}, "other_structures": {"others_that_r²SCAN+rVV10_relaxed_to_within_0.01_to_0.2_eV_a_cell": 1, "some_with_other_sites_or_bonds (which needn't be the next lowest)": [{"r²SCAN+rVV10_energy_above_this_one_eV_a_cell": 0.06, "added_atoms": "1 O bonded to 1 Mo. Broken bonds of the surface's own: 0."}, {"r²SCAN+rVV10_energy_above_this_one_eV_a_cell": 0.63, "added_atoms": "1 O bonded to 2 Mo. Broken bonds of the surface's own: 3. New ones: 2."}]}, "structure": {"about": "Relaxed in r²SCAN+rVV10, in Cartesian Å, and without its 48 deepest atoms.", "cell": [[12.014, 0.0, 0.0], [0.0, 12.014, 0.0], [0.0, 0.0, 26.0]], "added": ["O 0.32 3.33 9.19"], "others": ["N 5.99 11.99 8.38", "N 8.98 8.99 8.38", "N 11.96 11.97 8.37", "N 8.97 2.95 8.37", "N 6.02 6.02 8.37", "N 3.01 9.02 8.36", "N 12.00 6.06 8.33", "N 3.06 2.99 8.33", "Mo 10.66 4.29 8.10", "Mo 1.28 1.65 8.10", "Mo 7.45 1.47 8.07", "Mo 10.48 10.45 8.07", "Mo 7.53 7.49 8.06", "Mo 4.48 10.54 8.06", "Mo 4.50 4.56 8.06", "Mo 1.55 7.50 8.06", "Mo 1.45 4.46 8.01", "Mo 1.50 10.55 7.98", "Mo 7.55 4.50 7.98", "Mo 10.53 7.49 7.97", "Mo 4.49 1.52 7.97", "Mo 7.51 10.52 7.97", "Mo 4.51 7.51 7.97", "Mo 10.48 1.47 7.93", "Mo 6.01 3.01 6.31", "Mo 0.01 9.01 6.31", "Mo 6.01 9.02 6.31", "Mo 3.00 0.01 6.31", "Mo 9.02 6.01 6.31", "Mo 8.98 11.98 6.30", "Mo 3.09 6.09 6.26", "Mo 9.01 3.03 6.20", "Mo 0.03 12.01 6.20", "Mo 11.98 2.97 6.19", "Mo 6.01 6.00 6.18", "Mo 3.00 9.02 6.18", "Mo 0.00 6.00 6.18", "Mo 3.00 3.01 6.18", "Mo 6.02 12.01 6.18", "Mo 9.01 9.02 6.18", "N 1.52 1.50 6.10", "N 10.51 4.52 6.10", "N 7.51 1.51 6.08", "N 10.52 10.52 6.08", "N 7.51 7.51 6.08", "N 4.51 10.51 6.08", "N 4.51 4.51 6.07", "N 1.51 7.51 6.07"]}, "notes_on_the_results": {"doubts": ["It's magnetic in r²SCAN+rVV10 (7.5 μB over all atoms) but hardly or not at all in RPBE, so that may be r²SCAN's known excess of magnetism.", "In r²SCAN+rVV10 the program warned of: unconfirmed state.", "In RPBE the program warned of: unconfirmed state.", "In rev-vdW-DF2 the program warned of: unconfirmed state.", "Of the starting surface: It's magnetic in r²SCAN+rVV10 (7.2 μB over all atoms) but hardly or not at all in RPBE, so that may be r²SCAN's known excess of magnetism."]}, "run_times": ["r²SCAN+rVV10 relaxation of the starting surface in our DFT code, with other functionals' single points (96 atoms): 3,302 s on 32 vCPUs (AMD EPYC).", "r²SCAN+rVV10 relaxations of a gas in our DFT code, with other functionals' single points, 6 runs (1 to 3 atoms): 29 to 924 s each on 8 vCPUs (AMD EPYC).", "relaxations with the treatment undone, on the learned potential PET-MAD-S (1.6): 28 s on 32 vCPUs (Intel Xeon 6975P-C).", "r²SCAN+rVV10 relaxations of the surfaces that products leave behind, in our DFT code, with other functionals' single points (95 atoms): 12,346 s on 32 vCPUs (AMD EPYC).", "basin hopping on the learned potentials PET-MAD-XS and PET-MAD-S (1.6), 2 runs (97 atoms): 965 to 1,214 s each on 16 vCPUs (AMD EPYC, Intel Xeon).", "r²SCAN+rVV10 relaxations of a coverage's candidates in our DFT code, with other functionals' single points (97 atoms): 21,554 s on 32 vCPUs (AMD EPYC).", "r²SCAN+rVV10 relaxations of the surfaces that products leave behind, in our DFT code, with other functionals' single points (96 atoms): 17,575 s on 60 vCPUs (AMD EPYC)."]}